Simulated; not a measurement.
{"formula": "BaCaAg2P2", "space_group": "P-3m1", "property": "spin–orbit splittings at the band edges", "method": {"name": "r²SCAN with spin–orbit coupling", "program": "dft", "known_error": "In our tests on 11 semiconductors with no atom heavier than tellurium, r²SCAN's split-off energies were typically 5% under the measured ones (in Carrier and Wei, arXiv:cond-mat/0403409), while its gaps are usually too narrow, and its spin splittings have had only one test against measurement (Sakano et al., arXiv:1205.3005)."}, "notes": ["The bands, and so the gap, were made self-consistent with spin–orbit coupling, with no atom moved.", "The crystal has an inversion, which with time reversal keeps every level twofold, so no band's spins are split."], "caution": "The crystal's structure or ground state is in some doubt; see the notes after the results.", "values": {"r²SCAN_gap_without_the_coupling_eV": 0.26, "r²SCAN_gap_with_the_coupling_eV": 0.25, "valence_top_at": "Γ", "conduction_bottom_at": "L", "valence_spin_splitting_meV": 0, "valence_spin_splitting_coefficient_α_eV_Å": 0, "conduction_spin_splitting_meV": 0, "conduction_spin_splitting_coefficient_α_eV_Å": 0}, "structure": {"cell": {"a": 4.416, "c": 8.282}, "sites": [["Ba", "1a", 0, 0, 0], ["Ca", "1b", 0, 0, 0.5], ["Ag", "2d", "1/3", "2/3", 0.2839], ["P", "2d", "1/3", "2/3", 0.7288]], "relaxed_in": "r²SCAN", "starting_structure": "a calculated one from the Alexandria database"}, "ground_state": {"method": "r²SCAN", "program": "dft", "energy_above_hull_meV_per_atom": 11, "magnetic_order": "none"}, "notes_on_the_results": {"notes": ["Without the coupling, neither edge is a threefold level that lies clear of the other bands, so no split-off energy is given.", "The remaining notes are on the crystal's structure and ground state.", "In r²SCAN, a gap as narrow as this crystal's is often half the real one, or less."]}, "run_times": {"this_property": ["r²SCAN+SOC single point with band energies (6 atoms, 144 k-points, with a search for the band edges over many further k-points): 9 s on 16 vCPUs (AMD EPYC)."]}}